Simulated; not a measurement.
{"formula": "CaGdAlO4", "space_group": "I4mm", "property": "magnetic ordering temperature, exchange couplings and magnons", "method": {"name": "r²SCAN fit to collinear orders' energies, with a classical Monte Carlo", "program": "The DFT code and UppASD 6.0.2", "known_error": "Our tests had too few crystals with such spins to give its error."}, "notes": ["The couplings are from the energies of collinear orders, with the relaxed crystal held. 14 runs were made, in cells of up to 28 atoms. The k-meshes have 36 to 80 points.", "The Curie–Weiss temperature is much rougher than an ordering temperature, and can have the wrong sign where couplings compete.", "A coupling's neighbours are the number of such pairs that an atom of its first site has, on average.", "With the same couplings, quantum spins S would have mean-field and Curie–Weiss temperatures (S + 1)/S times as large as these classical ones.", "The model leaves out the spins' dipolar energy, which matters where they order at a few kelvin.", "The remaining notes are on the crystal's structure and ground state.", "The gap in r²SCAN is typically 20 to 30% too narrow, by our tests.", "r²SCAN can choose the wrong magnetic order, or give one to a crystal that really has none."], "caution": "Some of these results are doubtful; see the notes after them.", "values": {"neel_temperature_K": 1.0, "mean_field_temperature_K": 3.3, "curie_weiss_temperature_K": -5.3, "model_keeps_the_order": true, "magnon_bandwidth_meV": 0.25, "fastest_magnon_speed_km_per_s": 0.091, "mean_spins_with_what_they_induce_μB": {"Gd": 7.0}, "chief_couplings": [{"pair": "Gd–Gd", "distance_Å": 3.65, "neighbours": 4, "spins": "opposed", "J_meV": -0.28}, {"pair": "Gd–Gd", "distance_Å": 5.17, "neighbours": 4, "spins": "parallel", "J_meV": -0.07}, {"pair": "Gd–Gd", "distance_Å": 6.49, "neighbours": 8, "spins": "half opposed", "J_meV": 0.01}]}, "structure": {"cell": {"a": 3.654, "c": 11.917}, "sites": [["Ca", "2a", 0, 0, 0], ["Gd", "2a", 0, 0, 0.2848], ["Al", "2a", 0, 0, 0.6364], ["O", "2a", 0, 0, 0.4748], ["O", "2a", 0, 0, 0.8104], ["O", "4b", 0, 0.5, 0.1471]], "relaxed_in": "r²SCAN", "starting_structure": "a calculated one from the Materials Project"}, "ground_state": {"method": "r²SCAN", "program": "dft", "energy_above_hull_meV_per_atom": 5, "magnetic_order": "antiferromagnetic"}, "notes_on_the_results": {"notes": ["They are fitted to E = −Σ J e·e over pairs of unit vectors, so a positive J favours parallel spins. There are 4 couplings, out to 7.3 Å, which take in those of longer bonds. Of the couplings, 1 is too small to tell from none, and taken as none. The fit misses the energies by 0.00 meV per spin, where those energies span 1.2 meV per spin.", "All of one atom's couplings add up to: Gd +0.85 meV. In such a sum each counts as positive where it favours this order. In the model, parallel spins lie 1.1 meV per spin above this order, with the structure held.", "In the model this order is stable against every small turn, so no spiral, canting or other order lies lower.", "In one direction its order has next to no stiffness, since its layers or chains are hardly coupled or since couplings cancel, and a lone layer or chain of such spins never quite orders. So the Monte Carlo's figure is only an estimate: the temperature at which the order spreads across the finite sample that was simulated, or across one of its layers. Whether and where the real crystal orders would depend on its anisotropy and on quantum fluctuations, which are left out.", "The magnons are from linear spin-wave theory without anisotropy. The long waves' speed in the slowest direction couldn't be settled."]}, "run_times": {"this_property": ["r²SCAN single point, 10 runs (spin-polarised): from 14 s (14 atoms, 64 k-points) to 37 s (28 atoms, 45 k-points) on 4 vCPUs (Intel Xeon), summing to 4.3 min.", "r²SCAN single point, 4 runs (28 atoms, spin-polarised): from 11 s to 32 s (both of those: 40 k-points) on 16 vCPUs, summing to 74 s.", "UppASD, classical Heisenberg Monte Carlo temperature scan with the model's ground state and spin waves (2 spins and 16 couplings per cell, supercells of some thousands of spins): 37 s on 16 vCPUs (Intel Xeon).", "Together these used 47 vCPU-minutes."]}}